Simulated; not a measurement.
{"formula": "Ba2PtSn", "space_group": "P2_1/m", "property": "plasma frequency and Fermi velocity", "method": {"name": "r²SCAN", "program": "The DFT code and BoltzTraP2 26.3.1", "known_error": "In our tests on 28 metals, its plasma frequencies missed the measured ones by 13% in the median and were mostly too high, most of all in the magnets Fe and FeSn, at 1.7 and 2.6 times the measured."}, "notes": ["BoltzTraP2 interpolated the bands from 12750 irreducible k-points. The sums over the Fermi surface are at 300 K, without spin–orbit coupling. The plasma frequency is Drude's, unscreened. All electrons are taken to have one mean free path λ, which isn't calculated. Correlations that make electrons heavier are left out."], "caution": "Some of these results are doubtful; see the notes after them.", "values": {"plasma_frequency_eV": 0.7, "rms_fermi_velocity_1e5_m_per_s": 2.62, "resistivity_times_mean_free_path_1e-16_ohm_m2": 333, "lowest_plasma_frequency_eV": 0.35, "highest_plasma_frequency_eV": 1.06, "resistivity_times_mean_free_path_along_best_axis_1e-16_ohm_m2": 167, "resistivity_times_mean_free_path_along_worst_axis_1e-16_ohm_m2": 886}, "structure": {"cell": {"a": 6.081, "b": 5.025, "c": 9.419, "beta": 99.88}, "sites": [["Ba", "2e", 0.2185, 0.25, 0.4514], ["Ba", "2e", 0.7275, 0.25, 0.9074], ["Pt", "2e", 0.1716, 0.25, 0.7779], ["Sn", "2e", 0.6842, 0.25, 0.264]], "relaxed_in": "r²SCAN", "starting_structure": "a calculated one from the Alexandria database"}, "ground_state": {"method": "r²SCAN", "program": "dft", "energy_above_hull_meV_per_atom": 54, "magnetic_order": "none"}, "notes_on_the_results": {"notes": ["The plasma frequency is 1.06 eV along b, 0.47 at 8° from the normal to the bc plane and 0.35 at 8° from c, with a root mean square of 0.70. On their own k-mesh, these sums have 0.095 states per eV and atom at the Fermi level.", "The resistivity times λ is 167 × 10⁻¹⁶ Ω m² along b, 527 at 8° from the normal to the bc plane and 886 at 8° from c, with a harmonic mean of 333.", "In this method it has few carriers, whose number rests on a slight overlap of the bands, so these figures are only rough.", "The remaining notes are on the crystal's structure and ground state.", "The ground state's bands, in r²SCAN, touch or overlap only slightly, and that functional can close a real gap."]}, "run_times": {"this_property": ["r²SCAN single point with band energies, 19 runs (8 atoms, 168 k-points): from 12 s (bands at 87 k-points) to 52 s (bands at 1,821 k-points) on 16 vCPUs (AMD EPYC), summing to 11 min.", "BoltzTraP2, band interpolation and Boltzmann transport, 4 runs (8 atoms, 4 bands): from 4 s (87 irreducible k-points) to 13 s (1,526 irreducible k-points) on 4 vCPUs (Intel Xeon), summing to 27 s.", "BoltzTraP2, band interpolation and Boltzmann transport, 2 runs (8 atoms, 4 bands): 50 s (4,440 irreducible k-points) and 8.3 min (12,750 irreducible k-points) on 32 vCPUs.", "Together these used 7.8 vCPU-hours."]}}